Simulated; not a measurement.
{"formula": "Zr5Pt", "space_group": "P4/mmm", "property": "optical response and colour of a metal", "method": {"name": "r²SCAN", "program": "dft", "known_error": "In our tests on 21 metals, its reflectance near 633 nm missed the measured one by 4 percentage points in the median, but by 19 to 28 in copper, TiN and AuAl₂, and in an earlier test by 38 in VN."}, "notes": ["The spectrum is that of independent particles, without local fields or spin–orbit coupling. The free electrons' damping isn't calculated, but taken as 0.1 eV. The transitions between bands are smeared by 0.1 eV, and their lifetimes, which would smooth peaks and dips, are left out.", "A reflectance is a flat surface's at normal incidence, and the colour is that of its mirror reflection in daylight. They and ε are means over polarisations. The film is free-standing and has that mean ε, and the sunlight is AM1.5G. The sphere is far smaller than the wavelength, and a value for a range is a mean over photon energy.", "The lowest plasmon is taken as the first energy at which ε₁ rises through zero with an ε₂ under 2, or under 5 if that zero is sharp. The strongest peak of energy loss can lie far higher. Over 8 eV ε₁ often grazes zero, so the plasmon can be many eV wide, and another zero could have counted. Its energy hasn't been tested against measurement."], "values": {"unscreened_plasma_energy_of_free_electrons_eV": 4.5, "least_unscreened_plasma_energy_over_polarisations_eV": 3.35, "polarisation_of_plasmon_and_onset": "across c", "lowest_plasmon_eV": 15.84, "interband_onset_eV": null, "reflectance_percent": {"450 nm": 55, "550 nm": 59, "633 nm": 61, "650 nm": 61}, "permittivity_at_633_nm": {"ε1": -7.1, "ε2": 22}, "interband_ε2": {"0.5 eV": 82, "0.75 eV": 62, "1 eV": 41, "1.25 eV": 35, "1.5 eV": 27, "2 eV": 21, "3 eV": 14, "5 eV": 11}, "plasmonic_quality_−ε1/ε2_at_633_nm": 0.33, "colour_CIELAB": {"L*": 81, "a*": 1, "b*": 3, "C*": 3}, "sunlight_absorbed_by_an_opaque_piece_percent": 36, "daylight_through_a_10_nm_film_percent": 23, "width_of_hyperbolic_range_eV": 0.0, "absorption_of_a_small_sphere_in_water_um2_per_um3": {"400 to 700 nm": 15, "700 to 1350 nm": 4.5}, "mean_interband_ε2_from_800_to_2500_nm": 47}, "structure": {"cell": {"a": 3.329, "c": 11.725}, "sites": [["Zr", "1a", 0, 0, 0], ["Zr", "2g", 0, 0, 0.359], ["Zr", "2h", 0.5, 0.5, 0.1832], ["Pt", "1d", 0.5, 0.5, 0.5]], "relaxed_in": "r²SCAN", "starting_structure": "a calculated one from the Alexandria database"}, "ground_state": {"method": "r²SCAN", "program": "dft", "energy_above_hull_meV_per_atom": 73, "magnetic_order": "none"}, "notes_on_the_results": {"notes": ["The free electrons' plasma energy is 4.50 eV (5.0 across c and 3.4 along c). The plasmon is given for light polarised across c, where the crystal conducts best. With the transitions between bands, the lowest plasmon lies at 15.84 eV, where that polarisation's ε₁ rises through zero and ε₂, with the free electrons' part, is 0.73.", "For light polarised across c, the ε₂ of the transitions between bands is already over 1 at 0.3 eV, the lowest energy that is looked at, so no onset is given. A clear window, in which it stays under 1 just above the plasmon, is looked for only where the plasmon lies under 5 eV.", "At 633 nm, by axis, ε is −10 + 24i across c and −0.43 + 17i along c. Depending on the polarisation, it reflects 66% across c and 52% along c, a contrast of 14 points.", "The absorption of a small sphere of it in water has no strong, clear peak between 0.5 and 5 eV, but rises to 49 μm² per μm³ by 5 eV. The sphere's plasmon needs ε₁ near −3.5 and a small ε₂.", "From 1.99 eV to 2.75 eV, ε₁ is negative for one polarisation and positive for another. But to count as hyperbolic it has to be larger in size than ε₂ in both, and no such range is 0.05 eV wide. Within that stretch it comes nearest at 2.60 eV, where ε is −5.9 + 15i across c and 1.4 + 18i along c."]}, "run_times": {"this_property": ["r²SCAN single point with independent-particle optics (6 atoms, 486 k-points, 109 bands, k·p interpolation between the k-points): 63 s on 4 vCPUs (AMD EPYC)."]}}